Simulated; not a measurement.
{"formula": "CuF2", "space_group": "P2_1/c", "property": "lattice thermal conductivity", "of": {"temperature_K": 600}, "method": {"name": "the phonons' Boltzmann equation with three-phonon, four-phonon and isotope scattering but none by spins, and wave-like tunnelling between branches, on forces from r²SCAN", "program": "The DFT code, phono3py 4.13 and FourPhonon 1.3, with our own scripts for the force constants", "known_error": "In our tests near 300 K, some in PBEsol, crystals that were too anharmonic for this method or had imaginary modes came out at 0.3 to 4 times the measured value."}, "notes": ["The forces are those of the antiferromagnetic state that was calculated, at 0 K. Heat that the spins carry is left out, and so is their scattering of phonons. That scattering would lower the lattice's part, above all where the spins are disordered. In our test at 300 K, MnF₂, MnO and MnTe, and NiO and Fe₂O₃ with a U, came out at 0.7 to 1.4 times their measured conductivities, but Cr₂O₃ at 3.4 times.", "Wavevectors q are in the reciprocal axes of the conventional cell.", "The remaining notes are on the crystal's structure and ground state.", "r²SCAN can choose the wrong magnetic order, or give one to a crystal that really has none."], "caution": "Some of these results are doubtful; see the notes after them.", "structure": {"cell": {"a": 3.331, "b": 4.528, "c": 5.304, "beta": 120.6}, "sites": [["Cu", "2a", 0, 0, 0], ["F", "4e", 0.2486, 0.2, 0.791]], "relaxed_in": "r²SCAN", "starting_structure": "a calculated one from the Open Quantum Materials Database"}, "values": {"conductivity_W_per_m_K": null}, "ground_state": {"method": "r²SCAN", "program": "dft", "energy_above_hull_meV_per_atom": 0, "magnetic_order": "antiferromagnetic"}, "notes_on_the_results": {"notes": ["The conductivity isn't settled, since in displacements as large as thermal motion's at 600 K the cubic forces are 30.2% of the harmonic ones, and we trust force constants of the lattice at rest only up to 30%. Its phonons' widths are on average 7.0% of their frequencies. The fitted force constants give no imaginary phonon.", "The solution itself came to 3.10 W/(m K), as a mean over directions. That and the figures below may be far off, and count as no values. In our tests, crystals that were too anharmonic mostly came out at 0.4 to 0.9 times their measured conductivities, but CuI at 4 times. The force constants were fitted to the forces in 118 randomly displaced supercells, with Born charges found by perturbation theory with PBEsol+U, on the crystal as relaxed in that, with a U of 7 eV on Cu.", "By direction, the solution came to 2.44 W/(m K) along a, 2.93 along b and 4.92 along c, and its principal values are 1.45, 2.93 and 4.93. The lowest lies 2° from the normal to b and c.", "The heat capacity is 3.45 MJ/(m³ K). In displacements as large as classical thermal motion's, the cubic forces are 30% of the harmonic ones. The strongest bonds set that figure, which says little of a loosely held atom. Over all the modes, most of which carry little heat, the phonons' widths are on average 7.0% of their frequencies. Four-phonon collisions make 23% of the scattering of those that carry the heat.", "Half of the heat is carried by phonons below 84 cm⁻¹, and nine tenths below 314, in a spectrum that reaches 590. Half is carried by free paths of over 4.0 nm, in modes that hold 4.0% of the heat capacity. Half is carried by phonons that are faster than 2.5 km/s, and half by those that live longer than 1.5 ps. These medians follow whichever modes still carry the heat, so more scattering can raise them. Those figures are of the mean over directions. In the worst one, half of the heat is carried by modes that hold 1.0% of the heat capacity, and the carriers' velocities have a median component that way of 1.5 km/s, and their lifetimes a median of 2.2 ps. In the best, those are 2.9%, 2.2 km/s and 1.4 ps.", "By frequency, in steps of 50 cm⁻¹ from zero, the shares of the heat are 25, 36, 15, 8, 4, 2, 3, 2 and 2%, with 4% above 450. By branch, counted from the lowest at each wavevector, the first 6 carry 31, 24, 11, 6, 4 and 3%, and the other 12 together 20%.", "These are the 8 modes with the largest shares of the heat on this mesh of 2,057 wavevectors, each with its number of equivalent wavevectors, its frequency, speed and lifetime, and their joint share: branch 1 at q = (1/17, 0, 0), ×2, 14 cm⁻¹, 2.0 km/s, 75 ps, 1.2%; branch 3 at q = (0, 0, 1/11), ×2, 35 cm⁻¹, 5.5 km/s, 9.1 ps, 1.1%; branch 2 at q = (1/17, 0, −1/11), ×2, 21 cm⁻¹, 3.5 km/s, 21 ps, 1.0%; branch 1 at q = (1/17, 1/11, −1/11), ×4, 22 cm⁻¹, 2.6 km/s, 19 ps, 0.9%; branch 3 at q = (1/17, 0, −1/11), ×2, 37 cm⁻¹, 5.7 km/s, 7.3 ps, 0.9%; branch 3 at q = (0, 1/11, 0), ×2, 31 cm⁻¹, 4.5 km/s, 9.4 ps, 0.9%; branch 2 at q = (1/17, 1/11, 0), ×4, 29 cm⁻¹, 3.4 km/s, 9.3 ps, 0.8%; branch 1 at q = (0, 1/11, 1/11), ×4, 17 cm⁻¹, 2.0 km/s, 26 ps, 0.7%. The modes nearest Γ also stand for the longer waves that the mesh misses, so their shares, and those of the lowest frequencies, depend on the mesh. The four-phonon rates are sampled at random, so the lifetime and share of a mode that is scattered mostly that way can be far off.", "It would be 28% higher without four-phonon scattering, the same with one isotope of each element, and 2% lower by relaxation times, which treat every collision as resisting the flow. Tunnelling between modes gives 15% of it, or 0.47 W/(m K), which is left out of the shares of the heat above. Our own correction for the longest sound waves, which phono3py's mesh samples poorly, gives 5% of the conductivity. In grains of 100 nm, whose walls scatter every phonon, it is 2.85 W/(m K), or 92% as much. That includes 0.47 W/(m K) of tunnelling, which was calculated again with the walls' scattering added to the modes' widths. Of the heat in those grains, tunnelling aside, half is carried below 90 cm⁻¹ and nine tenths below 330, and the lowest three branches carry 63%. With tunnelling, the conductivity within such a grain is 2.22 W/(m K) along a, 2.72 along b and 4.57 along c. Tunnelling isn't calculated again for the mean values without four-phonon scattering and with one isotope of each element, but is held at 0.47 W/(m K).", "By the fitted force constants, the lowest optical mode at Γ is 67 cm⁻¹, with 100% of its kinetic energy on F; and the lowest mode of the waves that double the cell, at q = (1/2, 0, 0), is 72 cm⁻¹, moving the atoms mostly along c, with 65% of its kinetic energy on Cu and 35% on F. A mode can be low because its atoms are heavy, so these shares needn't show which atom is held most loosely.", "At 600 K its phonons are strongly damped. Heat then also shifts their frequencies, which is left out, and can change the value by a third or more.", "A separate calculation of its harmonic spectrum, by frozen waves, found no imaginary mode at its own wavevectors.", "The remaining notes are on the crystal's structure and ground state.", "The crystal's relaxation began in space group P4_2/mnm with 6 atoms in the primitive cell, and didn't keep that symmetry.", "Only estimates put some other structures of this formula higher, so one may still be lower. They rest partly on a stored DFT result in the DFT code's r²SCAN, and partly on a structure that a learned potential relaxed, and DFT didn't.", "Without a U, the gap in r²SCAN of a compound with moments on an open d shell can be several times too narrow."]}, "run_times": {"this_property": ["Drawing of randomly displaced supercells: 2 s on 4 vCPUs (AMD EPYC).", "r²SCAN single point, 122 runs (spin-polarised): from 10 s (36 atoms, 16 k-points) to 42 s (60 atoms, 3×3×3 k-mesh) on 16 vCPUs (AMD EPYC), summing to 42 min.", "PBEsol+U single point, 5 runs (12 atoms, spin-polarised): from 5 s (36 k-points, light settings) to 21 s (294 k-points) on 4 vCPUs (AMD EPYC), summing to 53 s.", "PBEsol+U search for the lowest filling of the orbitals, 2 runs (12 atoms, 24 k-points, spin-polarised, light settings): 6 to 13 s each on 4 vCPUs (AMD EPYC).", "PBEsol+U relaxation (12 atoms, 72 k-points, spin-polarised, 7 steps): 11 s on 16 vCPUs (AMD EPYC).", "PBEsol+U single point with band energies, 2 runs (12 atoms, 294 k-points, spin-polarised): 10 s (bands at 34 k-points) and 17 s (bands at 153 k-points) on 16 vCPUs (AMD EPYC).", "PBEsol+U DFPT permittivity and Born charges with their ground state (12 atoms, 72 k-points, further k-points of its own for the field's response, spin-polarised): 16 s on 16 vCPUs (AMD EPYC).", "phono3py and FourPhonon, phonon Boltzmann transport with three-phonon scattering and randomly sampled four-phonon processes, after a fit of force constants to given forces (6 atoms, 2,057 three-phonon q-points): 4.4 min on 16 vCPUs (Intel Xeon).", "Together these used 13 vCPU-hours."]}}